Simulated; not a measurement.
{"formula": "FeP2", "space_group": "Pnnm", "property": "shifts of the vibrations at Γ with pressure", "method": {"name": "harmonic modes at Γ, from force constants by perturbation theory in r²SCAN, in cells with 2% less and more volume, with the shape and atoms relaxed", "program": "The DFT code, with our own scripts for the modes and their slopes", "known_error": "In our tests on 14 insulators without moments, half of 62 measured slopes, all under 10 cm⁻¹ per GPa, were met within 0.4, and nine in ten within 1.1."}, "notes": ["A Grüneisen parameter is −d ln ν/d ln V, and a slope is that times the frequency over the bulk modulus, both at zero pressure and 0 K.", "Polar modes are taken at their transverse frequencies.", "In our tests, two codes' Grüneisen parameters differed by up to 0.15 for lines above 170 cm⁻¹, and mostly by up to 0.4 for those from 90 to 150, and none under 90 was compared."], "structure": {"cell": {"a": 4.928, "b": 5.633, "c": 2.718}, "sites": [["Fe", "2a", 0, 0, 0], ["P", "4g", 0.1713, 0.3692, 0]], "relaxed_in": "r²SCAN", "starting_structure": "a calculated one from the Materials Project"}, "values": {"highest_mode_slope_cm-1_per_GPa": 3.2, "highest_mode_gruneisen_parameter": 1.21, "least_gruneisen_parameter_of_modes_from_50_cm-1": 0.45, "modes": [{"frequency_cm-1": 223, "symmetry": "Au", "allowed_in": "neither Raman nor infrared", "gruneisen_parameter": 0.45, "slope_cm-1_per_GPa": 0.6, "kinetic_energy_and_motion": "P 86%"}, {"frequency_cm-1": 261, "symmetry": "B2u", "allowed_in": "infrared", "gruneisen_parameter": 0.85, "slope_cm-1_per_GPa": 1.2, "kinetic_energy_and_motion": "P 55%, Fe 45%"}, {"frequency_cm-1": 269, "symmetry": "B2g", "allowed_in": "Raman", "gruneisen_parameter": 0.93, "slope_cm-1_per_GPa": 1.4, "kinetic_energy_and_motion": "P 100%"}, {"frequency_cm-1": 275, "symmetry": "Au", "allowed_in": "neither Raman nor infrared", "gruneisen_parameter": 1.75, "slope_cm-1_per_GPa": 2.6, "kinetic_energy_and_motion": "Fe 86%"}, {"frequency_cm-1": 277, "symmetry": "B3g", "allowed_in": "Raman", "gruneisen_parameter": 0.86, "slope_cm-1_per_GPa": 1.3, "kinetic_energy_and_motion": "P 100%"}, {"frequency_cm-1": 302, "symmetry": "B3u", "allowed_in": "infrared", "gruneisen_parameter": 1.05, "slope_cm-1_per_GPa": 1.7, "kinetic_energy_and_motion": "Fe 88%"}, {"frequency_cm-1": 319, "symmetry": "B1u", "allowed_in": "infrared", "gruneisen_parameter": 1.37, "slope_cm-1_per_GPa": 2.4, "kinetic_energy_and_motion": "Fe 53%, P 47%; stretches Fe–P"}, {"frequency_cm-1": 327, "symmetry": "B2u", "allowed_in": "infrared", "gruneisen_parameter": 1.35, "slope_cm-1_per_GPa": 2.4, "kinetic_energy_and_motion": "Fe 58%, P 42%"}, {"frequency_cm-1": 330, "symmetry": "B3u", "allowed_in": "infrared", "gruneisen_parameter": 1.38, "slope_cm-1_per_GPa": 2.5, "kinetic_energy_and_motion": "P 79%, Fe 21%"}, {"frequency_cm-1": 412, "symmetry": "Ag", "allowed_in": "Raman", "gruneisen_parameter": 1.16, "slope_cm-1_per_GPa": 2.6, "kinetic_energy_and_motion": "P 100%; stretches Fe–P"}, {"frequency_cm-1": 420, "symmetry": "B3u", "allowed_in": "infrared", "gruneisen_parameter": 1.77, "slope_cm-1_per_GPa": 4.0, "kinetic_energy_and_motion": "P 57%, Fe 43%; stretches Fe–P"}, {"frequency_cm-1": 432, "symmetry": "B2u", "allowed_in": "infrared", "gruneisen_parameter": 1.78, "slope_cm-1_per_GPa": 4.2, "kinetic_energy_and_motion": "P 50%, Fe 50%; stretches Fe–P"}, {"frequency_cm-1": 444, "symmetry": "Ag", "allowed_in": "Raman", "gruneisen_parameter": 1.3, "slope_cm-1_per_GPa": 3.1, "kinetic_energy_and_motion": "P 100%; stretches P–P"}, {"frequency_cm-1": 488, "symmetry": "B1g", "allowed_in": "Raman", "gruneisen_parameter": 1.25, "slope_cm-1_per_GPa": 3.3, "kinetic_energy_and_motion": "P 100%; stretches Fe–P"}, {"frequency_cm-1": 497, "symmetry": "B1g", "allowed_in": "Raman", "gruneisen_parameter": 1.21, "slope_cm-1_per_GPa": 3.2, "kinetic_energy_and_motion": "P 100%; stretches P–P"}], "bulk_modulus_GPa": 185, "percent_change_of_axes_for_1_percent_of_volume": {"a": 0.23, "b": 0.31, "c": 0.46}}, "ground_state": {"method": "r²SCAN", "program": "dft", "energy_above_hull_meV_per_atom": 0, "magnetic_order": "none"}, "notes_on_the_results": {"notes": ["A separate calculation of its harmonic spectrum, by frozen waves, found no imaginary mode at its own wavevectors.", "The remaining notes are on the crystal's structure and ground state.", "At its size, the gap in r²SCAN is typically 20 to 40% too narrow, by our tests, and can be under half the real one."]}, "run_times": {"this_property": ["r²SCAN relaxation in a fixed cell, 6 runs (6 atoms, 500 k-points): from 9 s (1 step) to 21 s (4 steps) on 4 vCPUs (AMD EPYC), summing to 86 s.", "r²SCAN DFPT Γ-point phonons with their ground state, 3 runs (6 atoms, 320 k-points): 12 to 15 s each on 16 vCPUs (AMD EPYC), summing to 42 s.", "Together these used 17 vCPU-minutes."]}}